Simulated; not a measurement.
{"formula": "B6P", "space_group": "R-3m", "property": "relaxed structure and ground state", "method": {"name": "r²SCAN", "program": "VASP 6.6.1", "in_general": "The crystal is relaxed with density functional theory in VASP, a plane-wave PAW code, using r²SCAN, a meta-GGA functional, with spin. DFT starts from a learned potential's guess (PET-MAD or PET-OMat) where that lies near the starting structure, and from the starting structure too where the guess goes far. A few collinear magnetic orders are tried wherever a moment survives, and the relaxation keeps the starting symmetry unless such an order lowers it. All this is at 0 K, for perfectly ordered crystals, without zero-point energy, spin–orbit coupling, a Hubbard U or long-range dispersion forces. VASP gives the energies, forces and stresses, and our own optimiser moves the atoms and the cell, with the stress corrected for the finite cutoff."}, "values": {"volume_Å3_per_atom": 8.71, "density_g_per_cm3": 2.61, "formation_energy_eV_per_atom": -0.326, "cohesive_energy_eV_per_atom": 6.09, "band_gap_eV": 2.67, "least_direct_gap_eV": 2.75, "magnetic_order": "none"}, "structure": {"cell": {"a": 5.977, "c": 11.829}, "sites": [["B", "18h", 0.1047, 0.8953, 0.3826], ["B", "18h", 0.1556, 0.8444, 0.5284], ["P", "6c", 0, 0, 0.0948]], "relaxed_in": "r²SCAN", "starting_structure": "a calculated one from the Materials Project", "before_relaxation": {"space_group": "R-3m", "cell": {"a": 5.979, "c": 11.828}, "sites": [["B", "18h", 0.1046, 0.8954, 0.3826], ["B", "18h", 0.1556, 0.8444, 0.5285], ["P", "6c", 0, 0, 0.0947]]}}, "notes_on_the_results": {"notes": ["Relaxed B₆P: space group R-3m, 14 atoms in the primitive cell, 8.71 Å³ per atom, 2.61 g/cm³", "Neighbours: B1 has 6 B at 1.73 to 1.88 Å. B2 has 5 B (2 at 1.75, 2 at 1.77 and 1 at 1.80 Å) and 1 P at 1.91 Å. P has 3 B at 1.91 Å and 1 P at 2.24 Å.", "Formation energy: −0.326 eV per atom, from α-rhombohedral B (space group R-3m) and black P (space group Cmce; measured enthalpies usually start from red P or else from white P, which lies higher).", "Magnetism: no moments survive from a start with parallel spins.", "Band gap (r²SCAN): 2.67 eV, indirect, from the zone-boundary point k = (0, 0, 1.5) to the zone-boundary point k = (0.5, 0, 0.5). The least direct gap is 2.75 eV, at the zone-boundary point k = (0.5, 0, 0.5). Here k is in the reciprocal axes of the conventional cell."]}, "run_times": {"this_calculation": ["VASP, r²SCAN single point, 2 runs (14 atoms): 48 s (50 k-points, spin-polarised, light settings) and 53 s (175 k-points) on 4 vCPUs (AMD EPYC).", "The learned potential PET-OMat, finite-difference Hessian to precondition DFT's relaxation (14 atoms): 13 s on 4 vCPUs (AMD EPYC).", "VASP, r²SCAN relaxation (14 atoms, 50 k-points, 2 steps): 51 s on 4 vCPUs (AMD EPYC).", "VASP, r²SCAN single point with band energies (14 atoms, 80 k-points, bands at 118 k-points): 2.4 min on 4 vCPUs (AMD EPYC).", "Together these used 20 vCPU-minutes."]}}